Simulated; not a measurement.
{"formula": "MnAu5", "space_group": "P-62m", "property": "relaxed structure and formation energy", "method": {"name": "r²SCAN", "program": "dft", "known_error": "On magnetic metals in our tests, it missed measured formation enthalpies by 0.08 eV per atom and volumes by 2% on average. Its competing phases and elements may have used any of our builds. Put on one zero, their energies agreed within 0.13 meV per atom in nine of ten, but about one magnetic run in fifty ended in another state."}, "notes": ["A learned potential took the relaxation's first steps, and DFT finished it. No distortion of lower symmetry was looked for, except any that an order of spins or orbitals brings, so the crystal may be unstable against one.", "The values with spin–orbit coupling rest on a further run, with no atom moved and the spins started along c. All the others leave it out.", "The hull is built from a list of measured and predicted phases of these elements, in the same method. Most of those were relaxed by a learned potential and then loosely by DFT, which in a few left the potential's cell as it was.", "In our tests the cohesive energies of 22 transition metals missed by 0.4 eV per atom on average, and a compound carries its elements' errors in proportion.", "The states at the Fermi level are averaged over about 0.1 eV.", "A label such as Au1 counts that element's sites, in the structure's order.", "The formation energy is relative to antiferromagnetic δ-Mn (lower in r²SCAN than its usual form) and fcc Au.", "r²SCAN can give a metal moments that are too large, or that the real one lacks, and can choose the wrong order."], "caution": "Some of these results are doubtful; see the notes after them.", "structure": {"cell": {"a": 5.001, "c": 4.78}, "sites": [["Mn", "1a", 0, 0, 0], ["Au", "2c", "1/3", "2/3", 0], ["Au", "3g", 0.3264, 0, 0.5]], "relaxed_in": "r²SCAN", "before_relaxation": {"source": "a calculated one from the Alexandria database", "space_group": "P-62m", "cell": {"a": 5.031, "c": 4.825}, "sites": [["Mn", "1a", 0, 0, 0], ["Au", "2c", "1/3", "2/3", 0], ["Au", "3g", 0.3264, 0, 0.5]]}}, "values": {"formation_energy_eV_per_atom": -0.136, "energy_above_hull_meV_per_atom": 29, "cohesive_energy_eV_per_atom": 3.53, "band_gap_eV": 0.0, "states_at_fermi_level_per_eV_per_atom": 0.31, "unenhanced_sommerfeld_coefficient_mJ_per_K2_per_mol_of_atoms": 0.72, "density_g_per_cm3": 16.68, "volume_Å3_per_atom": 17.25, "magnetic_order": "antiferromagnetic", "kind_of_order_is_decided_in_this_method": true, "net_moment_μB_per_formula_unit": 0.0, "formation_energy_with_spin_orbit_eV_per_atom": -0.142, "band_gap_with_spin_orbit_eV": 0.0, "states_at_fermi_level_with_spin_orbit_per_eV_per_atom": 0.32, "dimensions_of_bonding": 3, "is_polar": false, "nearest_neighbours_Å": {"Au–Au": 2.83, "Mn–Au": 2.89}, "neighbours": {"Mn": "12 Au at 2.89 Å [anticuboctahedron]", "Au1": "3 Mn at 2.89 Å and 9 Au (3 at 2.89 and 6 at 2.92 Å) [anticuboctahedron]", "Au2": "10 Au (2 at 2.83 and 8 at 2.92 Å) and 2 Mn at 2.89 Å [anticuboctahedron]"}, "lowest_mixture_of_other_formulas": [{"formula": "MnAu4", "space_group": "I4/m", "share_of_atoms": 0.833, "formation_energy_eV_per_atom": -0.199, "structure_is_from": "the Materials Project"}, {"formula": "Au", "share_of_atoms": 0.167}], "energy_above_that_mixture_meV_per_atom": 29}, "notes_on_the_results": {"notes": ["Another structure of this formula, one from Alexandria in space group Pmmn, lies 15 meV per atom below the crystal. That structure has a formation energy of −0.152 eV per atom and 17.2 Å³ per atom, and is listed with 12 atoms in its primitive cell. On its own mesh of k-points, that structure's gap is zero in r²SCAN.", "A non-collinear magnetic order, of which none was calculated, is likely to be lower."]}, "run_times": {"relaxation_and_ground_state": ["The learned potential PET-OMat, first guess at the structure, which DFT may not use (6 atoms): 7 s on 4 vCPUs (AMD EPYC).", "r²SCAN single point, 8 runs (spin-polarised): from 8 s (6 atoms, 5×5×5 k-mesh) to 80 s (12 atoms, 192 k-points, light settings) on 4 vCPUs (Intel Xeon), summing to 5.3 min.", "r²SCAN single point (12 atoms, 392 k-points, spin-polarised): 21 s on 16 vCPUs (Intel Xeon).", "r²SCAN relaxation, 3 runs (spin-polarised): from 11 s (6 atoms, 8×8×8 k-mesh, 4 steps) to 72 s (12 atoms, 392 k-points, 5 steps) on 16 vCPUs (Intel Xeon), summing to 1.9 min.", "r²SCAN single point with band energies (12 atoms, 392 k-points, bands at 203 k-points, spin-polarised): 86 s on 16 vCPUs (Intel Xeon).", "r²SCAN single point with density of states (12 atoms, 108 k-points, 864-point k-mesh for the density of states, spin-polarised): 23 s on 16 vCPUs (AMD EPYC).", "r²SCAN+SOC single point with density of states (12 atoms, 108 k-points, 864-point k-mesh for the density of states): 2.1 min on 16 vCPUs (Intel Xeon).", "Together these used 2.0 vCPU-hours."]}}